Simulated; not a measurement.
{"formula": "DyBi2O4I", "space_group": "P4/mmm", "property": "point defect", "of": {"defect": "Eu on Bi's site"}, "method": {"name": "HSE06 supercell at one k-point, with the atoms held where r²SCAN left them after a search in PBEsol, and corrected for its size", "program": "VASP 6.6.1, with our DFT code for the band gap and the permittivities, and pydefect 0.10.1 for the correction", "known_error": "Levels of a 4f shell weren't checked against measurement, but in r²SCAN Eu's lay 1.1 and 2.9 eV nearer the valence band, in two crystals, than an empirical model of spectra puts them."}, "notes": ["Charges from 0 to −2 were calculated, in a supercell of 64 atoms whose images lie 11.1 Å apart. There, at one mean-value k-point, away from Γ, VASP relaxed seven defect structures with PBEsol, and then, with r²SCAN, the best at each charge that the defect held. A relaxation stops, often at its first step in the second functional, once it is predicted to gain under 4 meV more in the first or 8 meV in the second, and that gain is counted. One that runs out of steps may have up to 50 meV left. The size correction (after Kumagai and Oba) uses a static permittivity of 18 to 29 by axis.", "Each charge's spin was set by Hund's rule. An electron that might trap itself beside it wasn't sought.", "The remaining notes are on the crystal's structure and ground state.", "Dy is calculated as trivalent, with its 4f electrons held in the core, so their moment and levels are left out. Its PAW file is pslibrary's, regenerated with an added f projector that was set by agreement with VASP.", "The gap in r²SCAN is typically 20 to 30% too narrow, by our tests.", "With spin–orbit coupling a gap in r²SCAN is usually too narrow, so it needn't be nearer the real one than the gap without.", "The ground state's values with spin–orbit coupling are our DFT code's without it, plus the changes that VASP finds in r²SCAN, since our DFT code can't add it with our PAW files that hold 4f electrons in the core."], "caution": "Some of these results are doubtful; see the notes after them.", "values": {"stable_charges": null, "transition_levels": null}, "structure": {"cell": {"a": 3.907, "c": 9.677}, "sites": [["Dy", "1a", 0, 0, 0], ["Bi", "2h", 0.5, 0.5, 0.2543], ["O", "4i", 0, 0.5, 0.1414], ["I", "1b", 0, 0, 0.5]], "relaxed_in": "r²SCAN", "starting_structure": "a measured one from the Crystallography Open Database"}, "ground_state": {"method": "r²SCAN", "program": "our DFT code", "energy_above_hull_meV_per_atom": 0, "magnetic_order_without_4f_moments": "none"}, "notes_on_the_results": {"notes": ["VASP then ran HSE06 on two of the defect's structures and on the perfect cell, with the atoms held. Those are the states that were stable in r²SCAN or might become so, with any other spin that lay lowest in PBEsol but that neither of the two could hold, and the hybrid hasn't tested any other charge. The valence-band top is the perfect cell's highest level, moved by r²SCAN's step from its k-point to the true top, and the gap of 2.2 eV is HSE06's by our DFT code. These values leave out spin–orbit coupling, which narrows the ground state's gap by 0.36 eV. The 4f electrons of Dy are held in the core, so any band edge, level or trapping that they would bring is left out.", "Its levels in HSE06 aren't settled, since not every run finished soundly.", "Counting from the valence-band top, the study from r²SCAN's energies, in the same gap, has (0/−1) at 1.62 eV.", "These further numbers aren't settled. HSE06 has only a state at a charge of −1, and so no level.", "The remaining notes are on the crystal's structure and ground state.", "The ground state's band edges weren't searched for again with spin–orbit coupling, so its gap with that may be too wide."]}, "run_times": {"this_property": ["Our DFT code, r²SCAN single point, 2 runs (8 atoms): 6 s (64 k-points) and 8 s (256 k-points) on 4 vCPUs (AMD EPYC).", "Our DFT code, HSE06 single point with band energies (8 atoms, 64 k-points, bands at 1 k-point): 21 s on 16 vCPUs (AMD EPYC).", "Our DFT code, r²SCAN single point with band energies (8 atoms, 128 k-points, bands at 4 k-points): 7 s on 4 vCPUs (AMD EPYC).", "Our DFT code, r²SCAN DFPT Γ-point phonons, permittivity and Born charges with their ground state (8 atoms, 100 k-points, 400-point k-mesh for the field's response in a reduced basis, 864-point k-mesh for the sum of the electric susceptibility): 1.9 min on 16 vCPUs (AMD EPYC).", "pydefect, finite-size charge corrections, 8 runs: 2 to 3 s each on 4 vCPUs, summing to 19 s.", "Its runs, timed or not, include those on the perfect crystal, and the semilocal search for the defect's structures."]}}